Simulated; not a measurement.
{"material": "amorphous SiO₂/largely crystalline HfO₂ with an oxide layer of Ce", "family": "dipole layers between amorphous silica and largely crystalline hafnia", "design": {"dopant": "Ce", "codopant": null, "share": 50}, "added_cations_1e14_per_cm2": {"Ce": 7.26}, "method": "Learned potentials made this structure. NEP89 quenched the two films, and PET-MAD relaxed them, and then, with every mass set to 25 u, melted the middle of the stack at 5000 K, held it at 3200 K for 4.5 ps, cooled it to 1400 K in 9 ps and then to 100 K, and relaxed it. r²SCAN at 500 eV (PAW, Γ point, dipole correction) then relaxed it for up to 12 steps, towards 0.12 eV/Å. Atoms tagged 0 stayed where the potentials put them, and those tagged 2 moved as one body. The undoped stacks' and crystalline oxides' values were calculated beforehand in the DFT code, with the same PAW files. A threshold shift is the vacuum step of a blank, which is the same stack with a layer of HfO₂, less this stack's.", "check_against_measurements": "This method missed its check: for six elements, differences between mean shifts were 0.32 V off, where 0.25 was allowed and predicting no change gives 0.44. That supports a large change's direction, and not its size. The other quantities are unchecked. No measured shift was compared for Ce.", "limits": "There is no silicon channel, gate metal or fixed charge, and the layer was put at the interface by hand. The potentials have no explicit long-range electrostatics. PET-MAD's energies favour large dipoles more than r²SCAN's do, so it probably exaggerates differences between layers. The slab's free faces can set its gap. The melt's height is fixed by an assumed volume for each oxide, which the added thickness mostly repeats.", "note": "This is one small glass. Its step scatters from glass to glass by 0.6 to 1.2 V, depending on the layer, so only the mean of many is a prediction. A state's shares are as the DFT code divides it among the atoms, and another division would give other shares.", "zero_of_the_shifts": "The blank only adds HfO₂ to HfO₂, which should shift nothing, yet its vacuum step lies 0.26 ± 0.05 V from that of the stack with no layer, for an unknown cause. So the zero of these shifts is unsure by about that much, and those from the blank were mostly more negative than the measured ones.", "threshold_shift_of_all_cells_V": {"mean": -0.481, "standard_error": 0.057, "cells": 124, "mean_from_the_stack_with_no_layer": -0.22}, "r2SCAN": {"vacuum_step_hafnia_less_silica_eV": -1.156, "slab_gap_eV": 1.303, "highest_filled_state_shares": {"O": 0.95, "Si": 0.0, "Hf": 0.04, "Ce": 0.0}, "lowest_empty_state_shares": {"O": 0.04, "Si": 0.0, "Hf": 0.0, "Ce": 0.96}, "threshold_shift_V": -0.14, "largest_force_left_eV_per_angstrom": 0.667, "dopants": {"Ce": {"effective_coordination_number": 5.39, "oxygen_bond_angstrom": 2.238, "share_of_its_oxygens_on_Si": 0.28, "share_of_its_oxygens_on_Hf": 0.75}}, "Si_O_Si_bridges": 42, "oxygens_on_one_Si": 12, "O_O_bonds": 0}, "structure_from_the_learned_potentials": {"cell_angstrom": [10.5, 10.5, 29.0], "elements": "O O Si O O O O Si O O O Si O O O Si O Si Si O O O O O O O Si O Si Si O O O Si O O Si O Si O Si O O O O Si O O Si O Si O O O O Si O O Si O O Si Si O O Si Si O Si Si O O O O Hf O O O O O O O O O Hf Hf O Hf Hf O O Hf O Hf O O O Hf O Hf Hf O O O O O O Hf Hf O O O Hf Hf O O Hf O Hf O O Hf O O O Hf O O O O Hf Hf O Hf O O O Hf O O O O Hf Hf O O O O O O Ce O Ce O Ce O Ce O O O O O Ce Ce O Ce Ce O", "tags": "100010011000011001001011001001101010111110011001111100111000010011110011221211122212221211122112112121212221221112121211222212211112221121112121111111111111111111111111", "positions_angstrom": [[6.48, 9.157, 9.62], [10.329, 9.98, 5.24], [3.38, 1.358, 5.943], [6.757, 5.049, 8.137], [0.864, 9.262, 9.627], [6.169, 8.656, 5.44], [4.841, 9.188, 7.622], [4.527, 8.958, 11.862], [3.193, 4.913, 11.226], [3.032, 5.545, 5.015], [8.821, 7.913, 5.316], [7.364, 7.682, 5.983], [7.902, 3.769, 6.168], [8.033, 7.148, 10.043], [3.292, 2.32, 10.362], [0.332, 0.782, 6.058], [10.494, 8.426, 7.348], [4.167, 2.114, 8.973], [10.331, 9.633, 8.438], [9.469, 2.91, 8.164], [9.11, 4.721, 10.187], [4.723, 3.605, 8.764], [4.867, 6.098, 9.631], [5.255, 0.927, 9.21], [10.488, 4.592, 6.46], [1.016, 7.548, 5.049], [10.092, 3.684, 9.43], [3.54, 8.05, 5.677], [9.413, 3.357, 6.604], [3.693, 6.372, 10.722], [9.514, 3.248, 12.799], [0.295, 0.471, 7.662], [10.474, 2.478, 10.421], [10.304, 8.426, 5.718], [7.934, 4.722, 14.746], [1.853, 0.997, 5.623], [1.21, 7.989, 10.575], [5.563, 4.001, 14.75], [3.096, 3.354, 11.628], [3.482, 7.173, 19.733], [0.187, 2.453, 12.014], [9.912, 2.078, 5.736], [6.963, 6.157, 5.68], [6.39, 4.247, 10.767], [0.878, 4.554, 8.932], [3.625, 4.202, 5.781], [1.872, 6.428, 7.18], [1.434, 8.521, 12.066], [7.742, 8.386, 9.06], [2.467, 7.14, 10.013], [5.732, 4.74, 9.365], [10.499, 1.001, 12.72], [3.558, 1.579, 7.55], [3.666, 2.724, 5.092], [4.145, 3.162, 12.859], [5.114, 9.804, 9.118], [4.112, 9.378, 10.319], [4.324, 0.111, 5.476], [2.386, 6.914, 5.697], [5.187, 4.408, 6.149], [7.48, 7.823, 7.583], [9.081, 6.226, 10.85], [4.714, 9.126, 6.021], [2.556, 3.998, 7.005], [0.007, 6.914, 10.646], [6.839, 4.134, 15.826], [4.21, 3.081, 14.51], [1.661, 3.034, 12.303], [6.7, 4.818, 6.526], [1.29, 4.928, 7.416], [7.343, 1.89, 13.448], [8.85, 9.575, 9.028], [6.397, 5.764, 23.921], [1.147, 8.518, 22.16], [7.017, 7.275, 16.939], [1.139, 5.79, 21.969], [8.725, 3.899, 18.137], [9.684, 4.451, 20.41], [3.586, 8.87, 17.751], [4.651, 8.52, 22.148], [4.65, 0.545, 21.963], [6.398, 0.514, 23.916], [6.317, 3.95, 20.273], [2.895, 5.765, 23.914], [9.9, 9.638, 22.458], [8.145, 1.801, 23.553], [4.708, 0.361, 18.873], [8.146, 7.05, 23.55], [8.216, 3.024, 19.886], [5.738, 10.449, 16.34], [0.334, 0.445, 15.207], [4.647, 1.803, 23.547], [4.646, 3.268, 22.158], [4.686, 2.241, 19.743], [5.818, 7.613, 18.577], [9.897, 8.203, 23.985], [3.718, 9.913, 12.886], [9.286, 1.587, 14.379], [6.395, 8.205, 23.972], [4.611, 8.99, 19.582], [4.647, 7.055, 23.542], [4.385, 2.56, 17.762], [6.395, 2.955, 23.982], [7.998, 9.343, 17.834], [1.143, 3.266, 22.157], [9.894, 5.761, 23.921], [8.153, 8.515, 22.16], [9.795, 9.498, 16.297], [9.892, 4.385, 22.45], [9.894, 2.953, 23.978], [8.26, 6.785, 18.813], [1.675, 1.978, 17.592], [8.276, 8.616, 19.713], [2.894, 4.386, 22.45], [2.916, 9.452, 15.366], [2.9, 8.204, 23.971], [7.201, 0.863, 17.352], [9.9, 0.512, 23.929], [9.906, 5.572, 18.86], [8.173, 10.374, 15.022], [2.894, 2.954, 23.977], [2.9, 9.637, 22.446], [8.152, 0.539, 21.972], [4.648, 5.79, 21.965], [9.825, 9.654, 20.337], [1.145, 1.801, 23.549], [2.901, 0.513, 23.914], [6.906, 1.661, 19.158], [7.096, 2.613, 16.326], [6.51, 9.338, 20.363], [2.819, 3.857, 17.485], [6.397, 4.386, 22.452], [8.143, 3.261, 22.158], [1.144, 7.052, 23.549], [9.901, 1.974, 19.445], [0.836, 4.502, 17.807], [8.144, 5.789, 21.968], [1.782, 8.085, 18.772], [3.043, 3.632, 15.471], [2.827, 1.803, 20.222], [1.142, 0.543, 21.968], [0.164, 8.502, 14.667], [6.404, 9.638, 22.447], [10.262, 2.715, 17.322], [1.431, 6.029, 14.442], [8.682, 5.993, 12.399], [4.399, 1.5, 14.815], [10.016, 3.091, 15.43], [2.662, 9.53, 20.227], [3.882, 5.579, 17.348], [7.372, 3.989, 12.689], [0.7, 9.6, 17.865], [6.082, 0.028, 14.097], [9.184, 0.996, 17.047], [4.952, 5.691, 19.322], [1.676, 7.145, 17.023], [3.409, 7.28, 15.916], [0.294, 7.135, 19.585], [6.05, 9.264, 12.394], [4.239, 7.331, 11.932], [6.631, 5.287, 16.955], [8.866, 7.496, 16.12], [3.6, 0.431, 16.835], [1.118, 0.755, 19.717], [5.54, 7.682, 15.666], [10.089, 6.324, 14.495], [1.569, 9.89, 13.651], [3.55, 4.13, 19.581]]}, "structure_after_r2SCAN": {"cell_angstrom": [10.5, 10.5, 29.0], "elements": "O O Si O O O O Si O O O Si O O O Si O Si Si O O O O O O O Si O Si Si O O O Si O O Si O Si O Si O O O O Si O O Si O Si O O O O Si O O Si O O Si Si O O Si Si O Si Si O O O O Hf O O O O O O O O O Hf Hf O Hf Hf O O Hf O Hf O O O Hf O Hf Hf O O O O O O Hf Hf O O O Hf Hf O O Hf O Hf O O Hf O O O Hf O O O O Hf Hf O Hf O O O Hf O O O O Hf Hf O O O O O O Ce O Ce O Ce O Ce O O O O O Ce Ce O Ce Ce O", "tags": "100010011000011001001011001001101010111110011001111100111000010011110011221211122212221211122112112121212221221112121211222212211112221121112121111111111111111111111111", "positions_angstrom": [[6.478, 9.187, 9.609], [10.329, 9.98, 5.24], [3.38, 1.358, 5.943], [6.757, 5.049, 8.137], [0.863, 9.236, 9.622], [6.169, 8.656, 5.44], [4.841, 9.188, 7.622], [4.481, 8.922, 11.79], [3.248, 4.894, 11.212], [3.032, 5.545, 5.015], [8.821, 7.913, 5.316], [7.364, 7.682, 5.983], [7.902, 3.769, 6.168], [7.97, 7.124, 10.047], [3.202, 2.324, 10.319], [0.332, 0.782, 6.058], [10.494, 8.426, 7.348], [4.141, 2.123, 8.971], [10.331, 9.633, 8.438], [9.469, 2.91, 8.164], [9.093, 4.672, 10.168], [4.723, 3.605, 8.764], [4.834, 6.115, 9.553], [5.219, 0.935, 9.254], [10.488, 4.592, 6.46], [1.016, 7.548, 5.049], [10.104, 3.67, 9.415], [3.54, 8.05, 5.677], [9.413, 3.357, 6.604], [3.674, 6.353, 10.661], [9.41, 3.034, 12.692], [0.295, 0.471, 7.662], [10.474, 2.403, 10.337], [10.304, 8.426, 5.718], [7.545, 4.46, 14.807], [1.853, 0.997, 5.623], [1.153, 7.921, 10.528], [5.124, 3.81, 14.921], [3.005, 3.353, 11.581], [3.195, 6.894, 19.517], [0.166, 2.375, 11.922], [9.912, 2.078, 5.736], [6.963, 6.157, 5.68], [6.344, 4.318, 10.783], [0.888, 4.548, 8.934], [3.625, 4.202, 5.781], [1.872, 6.428, 7.18], [1.392, 8.4, 12.037], [7.727, 8.379, 9.066], [2.412, 7.078, 9.972], [5.717, 4.758, 9.354], [10.613, 0.902, 12.609], [3.558, 1.579, 7.55], [3.666, 2.724, 5.092], [3.932, 3.006, 12.865], [5.104, 9.812, 9.107], [4.064, 9.333, 10.254], [4.324, 0.111, 5.476], [2.386, 6.914, 5.697], [5.187, 4.408, 6.149], [7.48, 7.823, 7.583], [9.016, 6.174, 10.84], [4.714, 9.126, 6.021], [2.556, 3.998, 7.005], [-0.064, 6.873, 10.603], [6.471, 3.806, 15.873], [3.841, 2.905, 14.505], [1.519, 3.191, 12.206], [6.7, 4.818, 6.526], [1.29, 4.928, 7.416], [7.195, 1.818, 13.382], [8.857, 9.552, 9.048], [6.218, 5.536, 23.72], [0.968, 8.29, 21.96], [6.939, 6.923, 16.856], [0.96, 5.562, 21.768], [8.436, 3.605, 17.979], [9.498, 4.266, 20.196], [3.255, 8.658, 17.619], [4.472, 8.292, 21.948], [4.47, 0.316, 21.763], [6.218, 0.286, 23.716], [6.108, 3.738, 20.101], [2.716, 5.537, 23.714], [9.721, 9.41, 22.257], [7.966, 1.572, 23.353], [4.723, 0.056, 18.601], [7.967, 6.821, 23.35], [8.012, 2.768, 19.779], [5.484, 10.159, 16.119], [0.107, 0.256, 15.167], [4.468, 1.574, 23.347], [4.467, 3.04, 21.958], [4.522, 1.996, 19.619], [5.425, 7.358, 18.188], [9.718, 7.974, 23.785], [3.659, 9.861, 12.823], [9.142, 1.358, 14.112], [6.216, 7.977, 23.772], [4.4, 8.714, 19.395], [4.468, 6.826, 23.342], [4.093, 2.301, 17.646], [6.216, 2.727, 23.781], [7.726, 8.922, 17.673], [0.964, 3.037, 21.957], [9.715, 5.532, 23.72], [7.974, 8.286, 21.96], [9.546, 9.324, 16.238], [9.713, 4.156, 22.25], [9.714, 2.725, 23.778], [7.784, 6.392, 18.817], [1.38, 1.727, 17.51], [8.162, 8.248, 19.612], [2.714, 4.158, 22.25], [2.809, 9.223, 15.252], [2.721, 7.976, 23.771], [6.836, 0.505, 17.368], [9.721, 0.284, 23.729], [9.531, 5.318, 18.606], [8.028, 10.208, 14.899], [2.715, 2.726, 23.777], [2.721, 9.409, 22.246], [7.973, 0.311, 21.772], [4.469, 5.561, 21.764], [9.632, 9.45, 20.154], [0.966, 1.573, 23.349], [2.722, 0.285, 23.714], [6.677, 1.413, 19.143], [6.712, 2.257, 16.319], [6.331, 8.93, 20.151], [2.493, 3.61, 17.43], [6.218, 4.158, 22.252], [7.964, 3.033, 21.957], [0.965, 6.823, 23.349], [9.718, 1.79, 19.369], [0.494, 4.289, 17.509], [7.965, 5.561, 21.768], [1.501, 7.779, 18.591], [2.568, 3.362, 15.39], [2.715, 1.433, 19.972], [0.963, 0.314, 21.768], [-0.017, 8.298, 14.655], [6.224, 9.409, 22.246], [9.946, 2.386, 17.216], [2.096, 6.322, 14.383], [8.602, 5.876, 12.38], [4.031, 1.314, 14.78], [9.615, 2.766, 15.338], [2.478, 9.276, 20.043], [3.554, 5.286, 17.216], [7.392, 4.065, 12.701], [0.517, 9.363, 17.713], [5.923, 0.068, 13.984], [8.861, 0.645, 17.193], [4.755, 5.431, 19.138], [1.333, 6.841, 16.817], [3.54, 7.108, 15.862], [-0.218, 7.025, 19.266], [5.991, 9.274, 12.307], [4.231, 7.299, 11.873], [6.314, 4.954, 17.032], [8.971, 7.025, 16.334], [3.36, 0.256, 16.737], [0.88, 0.466, 19.542], [5.624, 7.299, 15.413], [10.712, 6.214, 15.094], [1.508, 9.718, 13.62], [3.312, 3.877, 19.495]]}, "run_times": ["melt and quench of 2 cells with the learned potential PET-MAD, 64 runs (168 atoms): 2,114 to 5,692 s each on 4 vCPUs (AMD EPYC, Intel Xeon).", "r²SCAN relaxation, 128 runs (168 atoms): 595 to 18,327 s each on 16 vCPUs (AMD EPYC, Intel Xeon).", "HSE06 single point, 4 runs (168 atoms): 548 to 1,435 s each on 16 vCPUs (AMD EPYC, Intel Xeon)."]}